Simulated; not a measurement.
{"formula": "SiAs2", "space_group": "Pbam", "property": "surface energy and band edges", "of": {"face": "(0 1 0)", "termination": "As, with 2 As at 1.01 Å beneath it as cut"}, "method": {"name": "r²SCAN+rVV10 on a slab, with HSE06 for the band edges that are marked so", "program": "dft", "known_error": "In our tests on ten faces, ionisation energies were on average 0.4 eV off in HSE06 and 0.8 in r²SCAN, and up to 1.1 and 1.7 too low (MgO), and seven faces' affinities 0.3 and 0.4 eV off on average, and up to 0.9 and 1.2; the surface energy is untested."}, "notes": ["Layers, chains or molecules can stay where the learned potential left them, with forces under the limit, so the outer atoms' moves are unsure.", "The cut breaks no bond between nearest neighbours.", "The slab is bare and stoichiometric. A learned potential (PET-OMat) chose its cut and starting positions, from which r²SCAN+rVV10 relaxed it, with its middle held. A reconstruction may have been missed.", "The remaining notes are on the crystal's structure and ground state.", "The gap in r²SCAN+rVV10 is typically 20 to 30% too narrow, by our tests."], "structure": {"cell": {"a": 10.171, "b": 15.047, "c": 3.65}, "sites": [["Si", "4g", 0.0918, 0.1462, 0], ["Si", "4h", 0.1897, 0.7641, 0.5], ["As", "4g", 0.1671, 0.2942, 0], ["As", "4g", 0.2277, 0.5449, 0], ["As", "4h", 0.0472, 0.8896, 0.5], ["As", "4h", 0.0983, 0.6141, 0.5]], "relaxed_in": "r²SCAN+rVV10", "starting_structure": "a calculated one from the Materials Project", "slab": {"atoms": 48, "thickness_A": 30.1, "surface_cell": {"a": 3.65, "b": 10.17, "gamma": 90.0}}}, "values": {"surface_energy_J_per_m2": 0.17, "cleavage_energy_meV_per_A2": 21.3, "ionisation_energy_eV": 5.14, "electron_affinity_eV": 3.98, "ionisation_energy_hse06_eV": 5.28, "electron_affinity_hse06_eV": 3.78, "gap_at_face_eV": 1.17, "tensile_surface_stress_averaged_over_directions_N_per_m": -0.1, "outer_atoms_move_out_from_slab_middle_A": {"As": -0.06}}, "ground_state": {"method": "r²SCAN+rVV10", "program": "dft", "energy_above_hull_meV_per_atom": 0, "magnetic_order": "none"}, "run_times": {"this_property": ["The learned potential PET-OMat, first guess at the structure, which DFT may not use (24 atoms): 13 s on 4 vCPUs (AMD EPYC).", "The learned potential PET-OMat, screening and relaxations of candidate slabs, 2 runs: 4.6 min (at most 200 atoms, 1 face) and 10 min (at most 128 atoms, 12 faces) on 16 vCPUs (AMD EPYC).", "r²SCAN+rVV10 relaxation in a fixed cell, 2 runs (10 k-points, cell with vacuum, 5 steps): 17 s (24 atoms) and 27 s (48 atoms) on 16 vCPUs (AMD EPYC).", "r²SCAN+rVV10 single point, 3 runs (24 atoms): from 19 s (8 k-points, cell with vacuum) to 29 s (24 k-points) on 4 vCPUs (AMD EPYC), summing to 71 s.", "r²SCAN+rVV10 single point (48 atoms, 12 k-points, cell with vacuum): 22 s on 16 vCPUs (AMD EPYC).", "r²SCAN+rVV10 single point with band energies (48 atoms, 12 k-points, bands at 21 k-points, cell with vacuum): 47 s on 16 vCPUs (AMD EPYC).", "r²SCAN+rVV10 single point with band energies, 2 runs (24 atoms, bands at 1 k-point): 19 s (12 k-points) and 28 s (32 k-points) on 4 vCPUs (AMD EPYC).", "HSE06 single point with band energies (24 atoms, 32 k-points, bands at 2 k-points): 48 s on 32 vCPUs (AMD EPYC).", "HSE06 single point (24 atoms, 8 k-points, cell with vacuum): 40 s on 16 vCPUs (AMD EPYC).", "Together these used 5.2 vCPU-hours."]}}